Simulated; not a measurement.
{"formula": "C8H2CdCl2O4", "space_group": "P2_1/c", "property": "orbital make-up of the electronic states", "method": {"name": "r²SCAN+rVV10, with Löwdin's projections of the states", "program": "our DFT code", "known_error": "In our tests on 61 crystals, our DFT code and VASP agreed within 0.05 eV on a centre and 1 point on a share nine times in ten, but another choice of orbitals often changes a share by 10 to 60% of itself, and typically moves a centre by 0.1 eV, or by 0.3 for an early metal's d and 0.7 for a metal's p."}, "notes": ["Our DFT code projects the states on free atoms' orbitals, made orthogonal by Löwdin's method, and our own script averages over energy, so counts and shares are approximate.", "A shell's centre is the mean energy of the middle 80% of its filled states, over all its element's atoms, and its marks are the means around their 10% and 90% points. Its count includes its share of the bonds, so a formally empty shell has one too.", "In our tests against measurement (in arXiv:1505.05245 and arXiv:2007.11150), r²SCAN put the d states of Zn and Cd 1.6 to 3.2 eV too high.", "Energies are from the valence-band top, and states are counted down to −12 eV, or −17 for Cd 4d. A shell may have gaps between its marks, so its centre is a mean and needn't be a level. Weight in a distant band can pull a mark far out, and the centre too.", "The shares of the highest filled and the lowest empty state are means over any states that are degenerate with them. Those within 0.3 eV can differ, since a flatter band nearby can outweigh that state.", "The rest of the states lies in shells that aren't named, such as most elements' outer s, or in no orbital, as between the atoms. Most metals' empty p shells aren't projected on, so their neighbours' counts and shares take in part of that weight.", "The remaining notes are on the crystal's structure and ground state.", "The gap in r²SCAN+rVV10 is typically 20 to 30% too narrow, by our tests."], "caution": "Some of these results are doubtful; see the notes after them.", "structure": {"cell": {"a": 16.416, "b": 6.953, "c": 7.534, "beta": 93.73}, "sites": [["Cd", "4e", 0.0592, 0.1176, 0.2043], ["H", "4e", 0.2204, 0.0383, 0.9387], ["H", "4e", 0.3127, 0.1023, 0.6397], ["C", "4e", 0.1025, 0.6994, 0.391], ["C", "4e", 0.1557, 0.1026, 0.5736], ["C", "4e", 0.185, 0.7441, 0.9697], ["C", "4e", 0.211, 0.5612, 0.0324], ["C", "4e", 0.2405, 0.6036, 0.4804], ["C", "4e", 0.293, 0.5365, 0.0885], ["C", "4e", 0.3214, 0.6301, 0.5395], ["C", "4e", 0.3488, 0.6861, 0.0878], ["O", "4e", 0.0625, 0.698, 0.7771], ["O", "4e", 0.0748, 0.5362, 0.4294], ["O", "4e", 0.0828, 0.1123, 0.5055], ["O", "4e", 0.1823, 0.2246, 0.6866], ["Cl", "4e", 0.3861, 0.0641, 0.0514], ["Cl", "4e", 0.449, 0.6454, 0.1564]], "relaxed_in": "r²SCAN+rVV10", "starting_structure": "a measured one from the Crystallography Open Database"}, "values": {"filled_shells": {"Cd 4d": {"electrons_per_atom": 10.0, "centre_eV": -6.29, "lower_mark_eV": -7.4, "upper_mark_eV": -4.6}, "H 1s": {"electrons_per_atom": 0.7, "centre_eV": -5.66, "lower_mark_eV": -10.1, "upper_mark_eV": -3.4}, "C 2p": {"electrons_per_atom": 2.5, "centre_eV": -5.06, "lower_mark_eV": -9.7, "upper_mark_eV": -0.9}, "O 2p": {"electrons_per_atom": 4.8, "centre_eV": -3.41, "lower_mark_eV": -7.6, "upper_mark_eV": -0.7}, "Cl 3p": {"electrons_per_atom": 5.0, "centre_eV": -2.84, "lower_mark_eV": -6.3, "upper_mark_eV": -0.9}}, "shares_within_0.3_eV_of_the_valence_band_top_percent": {"C 2p": 54, "Cl 3p": 28, "O 2p": 16, "Cd 4d": 1, "the rest": 1}, "shares_within_0.3_eV_of_the_conduction_band_bottom_percent": {"C 2p": 70, "O 2p": 20, "Cl 3p": 4, "the rest": 5}, "shares_of_the_highest_filled_state_percent": {"C 2p": 51, "Cl 3p": 40, "O 2p": 8, "the rest": 1}, "shares_of_the_lowest_empty_state_percent": {"C 2p": 69, "O 2p": 20, "Cl 3p": 4, "the rest": 6}}, "ground_state": {"method": "r²SCAN+rVV10", "program": "our DFT code", "energy_above_hull_meV_per_atom": 270, "magnetic_order": "none"}, "notes_on_the_results": {"notes": ["What a shell has below the lowest energy that is counted, as in the 2s bands of N, O and F, is left out, so its count can be short. That limit may run through a band here, so the marks and centres of H 1s may depend on it.", "The remaining notes are on the crystal's structure and ground state.", "Its volume ends 7% smaller than in the measured structure from which it began. The calculation leaves out thermal and zero-point expansion."]}, "run_times": {"this_property": ["Our DFT code, r²SCAN+rVV10 single point with density of states (68 atoms, 48 k-points, 256-point k-mesh for the density of states): 4.6 min on 16 vCPUs (AMD EPYC)."]}}